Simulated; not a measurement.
{"formula": "RbPa2SbS8", "space_group": "Cm", "property": "band gap", "method": {"name": "HSE06, without phonons or spin–orbit coupling, but for the values that name the coupling", "program": "dft", "known_error": "In our three tests on gaps that end in an empty f level, HSE06 without spin–orbit coupling lay 0 to 1.1 eV above the measured optical gap."}, "notes": ["HSE06's band edges were sought on its k-mesh, at points where the ground state's bands lie at or near their edges, and where its own levels pointed to a narrower gap. So a place that symmetry doesn't fix is usually taken from those bands, and is only rough.", "The change that spin–orbit coupling makes to the gap is from HSE06 made self-consistent with it.", "Coordinates of k are in the reciprocal axes of the conventional cell.", "The remaining notes are on the crystal's structure and ground state.", "Few compounds of Pa have been made, so a missing competing phase is likelier than usual."], "values": {"band_gap_eV": 1.79, "gap_type": "indirect", "valence_top_at": "near k = (0, 0.5, 0)", "conduction_bottom_at": "near k = (0.25, 0.75, −0.25)", "least_direct_gap_eV": 1.82, "least_direct_gap_at": "zone-boundary point k = (0.5, 0.5, −0.5)", "band_gap_with_spin_orbit_eV": 1.61, "gap_type_with_spin_orbit": "indirect, but nearly direct", "least_direct_gap_with_spin_orbit_eV": 1.63}, "structure": {"cell": {"a": 7.801, "b": 10.847, "c": 7.452, "beta": 105.94}, "sites": [["Rb", "2a", 0, 0, 0], ["Pa", "4b", 0.1162, 0.2501, 0.5016], ["Sb", "2a", 0.4534, 0, 0.8379], ["S", "2a", 0.1516, 0, 0.6306], ["S", "2a", 0.649, 0, 0.6344], ["S", "4b", 0.316, 0.149, 0.3024], ["S", "4b", 0.3155, 0.3988, 0.3208], ["S", "4b", 0.436, 0.2424, 0.7682]], "relaxed_in": "r²SCAN+rVV10", "starting_structure": "a guess, made by putting other elements into another crystal's structure, and relaxing or resizing it with learned potentials"}, "ground_state": {"method": "r²SCAN+rVV10", "program": "dft", "energy_above_hull_meV_per_atom": 2, "band_gap_eV": 1.13, "band_gap_with_spin_orbit_eV": 0.95, "magnetic_order": "none"}, "notes_on_the_results": {"notes": ["At their nearest, the two edges' k-points lie 0.30 Å⁻¹ apart."]}, "run_times": {"this_property": ["HSE06 single point with band energies, 2 runs (12 atoms): 40 s (18 k-points, bands at 4 k-points) and 5.8 min (48 k-points, bands at 7 k-points) on 16 vCPUs.", "HSE06+SOC single point with band energies (12 atoms, 18 k-points, bands at 4 k-points): 5.0 min on 16 vCPUs (AMD EPYC).", "Together these used 3.1 vCPU-hours."]}}